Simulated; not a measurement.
{"formula": "Ca3AlSb3", "space_group": "Pnma", "property": "effective masses", "method": {"name": "r²SCAN+rVV10 without spin–orbit coupling or phonons, as the bare bands' conductivity masses, averaged over each edge's carriers at 300 K", "program": "The DFT code and BoltzTraP2 26.3.1", "known_error": "In our tests against HSE06 with spin–orbit coupling, r²SCAN's mean masses were 8% off for the electrons of 12 semiconductors and 13% off for the holes of nine, which were mostly too light."}, "notes": ["A carrier's mass is the harmonic mean over directions.", "The distance to the next band is the least at one k-point, among the states within 0.1 eV of the edge.", "Spin–orbit coupling on its heavy atoms can change the masses markedly.", "The remaining notes are on the crystal's structure and ground state.", "Without spin–orbit coupling, a narrow gap in r²SCAN+rVV10 of a compound of Sb, Te, Hg or Tl can be too wide as well as too narrow.", "With spin–orbit coupling a gap in r²SCAN+rVV10 is usually too narrow, so it needn't be nearer the real one than the gap without."], "caution": "The crystal's structure or ground state is in some doubt; see the notes after the results.", "structure": {"cell": {"a": 12.851, "b": 4.486, "c": 14.225}, "sites": [["Ca", "4c", 0.0597, 0.25, 0.111], ["Ca", "4c", 0.2723, 0.25, 0.2797], ["Ca", "4c", 0.3492, 0.25, 0.9956], ["Al", "4c", 0.0667, 0.25, 0.7029], ["Sb", "4c", 0.0402, 0.25, 0.3509], ["Sb", "4c", 0.1128, 0.25, 0.8898], ["Sb", "4c", 0.2556, 0.25, 0.6194]], "relaxed_in": "r²SCAN+rVV10", "starting_structure": "a calculated one from the Materials Project"}, "values": {"electron_mass_mₑ": 0.32, "electron_masses_by_direction_mₑ": {"along b": 0.14, "along a": 0.69, "along c": 1.5}, "electron_density_of_states_mass_mₑ": 0.52, "effective_density_of_conduction_states_at_300_K_per_cm3": 9.5e+18, "conduction_bottom_at": "Γ", "distance_to_the_next_conduction_band_eV": 0.08, "hole_mass_mₑ": 0.44, "hole_masses_by_direction_mₑ": {"along c": 0.36, "along b": 0.4, "along a": 0.66}, "hole_density_of_states_mass_mₑ": 0.73, "effective_density_of_valence_states_at_300_K_per_cm3": 1.6e+19, "valence_top_at": "Γ", "distance_to_the_next_valence_band_eV": 0.0}, "ground_state": {"method": "r²SCAN+rVV10", "program": "dft", "energy_above_hull_meV_per_atom": 0, "magnetic_order": "none"}, "notes_on_the_results": {"notes": ["Two bands meet at the valence top.", "The remaining notes are on the crystal's structure and ground state.", "The ground state's band edges weren't searched for again with spin–orbit coupling, so its gap with that may be too wide."]}, "run_times": {"this_property": ["r²SCAN+rVV10 single point with band energies, 6 runs (28 atoms, 32 k-points): from 23 s (bands at 24 k-points) to 97 s (bands at 320 k-points) on 16 vCPUs (AMD EPYC), summing to 6.5 min.", "BoltzTraP2, band interpolation and Boltzmann transport (28 atoms, 9 bands, 487 irreducible k-points): 11 s on 4 vCPUs (AMD EPYC).", "Together these used 1.8 vCPU-hours."]}}